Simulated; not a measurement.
{"formula": "W7Mo", "space_group": "Im-3m", "property": "surface energy and work function", "of": {"face": "(2 1 1)", "terminations": ["W3Mo, with 4 W at 1.29 Å beneath it as cut", "4 W, with W3Mo at 1.29 Å beneath it as cut"]}, "method": {"name": "r²SCAN on a slab", "program": "dft", "known_error": "In our r²SCAN tests, work functions were 0.2 eV too low on average and up to 0.7 (37 faces of 16 crystals), and five elements' mean surface energies within 21% of measurement; compounds' are untested."}, "notes": ["The surface stress is rough: in our test on one face of a metal, it went from 0.8 to 1.9 N/m with the mesh and the thickness.", "The cut breaks 48.8 W–W (2.74 to 3.17 Å) and 16.3 W–Mo (2.74 to 3.17 Å) bonds per nm², for the two new faces together.", "The slab's two sides differ, so its energy and stress are their means, and any pair of numbers is in the order of the terminations.", "The slab is bare and stoichiometric. A learned potential (PET-OMat) chose its cut and starting positions, from which r²SCAN relaxed it, with its middle held. A reconstruction may have been missed, and no other thickness was tried.", "The values leave out spin–orbit coupling."], "values": {"mean_surface_energy_J_per_m2": 3.65, "work_function_eV": [4.24, 4.31], "mean_tensile_surface_stress_averaged_over_directions_N_per_m": 2.9, "outer_atoms_move_out_from_slab_middle_A": [{"W": -0.2, "Mo": -0.18}, {"W": -0.19}]}, "structure": {"cell": {"a": 6.336}, "sites": [["W", "6b", 0, 0.5, 0.5], ["W", "8c", 0.25, 0.25, 0.25], ["Mo", "2a", 0, 0, 0]], "relaxed_in": "r²SCAN", "starting_structure": "an ordered model of a disordered alloy, made by putting other elements into a structure from the Materials Project or the Crystallography Open Database and relaxing it with the learned potential PET-OMat", "slab": {"atoms": 32, "thickness_A": 10.3, "surface_cell": {"a": 5.49, "b": 8.96, "gamma": 90.0}}}, "ground_state": {"method": "r²SCAN", "program": "dft", "energy_above_hull_meV_per_atom": 8, "magnetic_order": "none"}, "notes_on_the_results": {"notes": ["The remaining notes are on the crystal's structure and ground state.", "The crystal lies 8 meV per atom above another structure of this formula, one from Alexandria in space group R-3m."]}, "run_times": {"this_property": ["The learned potential PET-OMat, first guess at the structure, which DFT may not use (8 atoms): 7 s on 4 vCPUs (Intel Xeon).", "The learned potential PET-OMat, screening and relaxations of candidate slabs, 3 runs (at most 112 atoms): from 27 s (1 face) to 52 s (7 faces) on 16 vCPUs, summing to 1.9 min.", "r²SCAN relaxation in a fixed cell, 3 runs (cell with vacuum): from 27 s (24 atoms, 49 k-points, 5 steps) to 84 s (32 atoms, 36 k-points, 5 steps) on 16 vCPUs, summing to 2.5 min.", "r²SCAN relaxation in a fixed cell (32 atoms, 35 k-points, cell with vacuum, 5 steps): 5 s on one H100 GPU.", "r²SCAN single point, 3 runs: from 36 s (8 atoms, 1,500 k-points) to 3.8 min (24 atoms, 100 k-points, cell with vacuum) on 4 vCPUs, summing to 5.1 min.", "r²SCAN single point, 3 runs (32 atoms, cell with vacuum): from 29 s to 68 s (both of those: 81 k-points) on 16 vCPUs (AMD EPYC), summing to 2.5 min.", "r²SCAN single point (8 atoms, 1,820 k-points): 4 s on one H100 GPU.", "Together these used 2.2 vCPU-hours and 9 s of an H100.", "These runs were for 4 cuts of its faces together."]}}